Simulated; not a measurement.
{"formula": "Co3O3(PO4)", "space_group": "R3m", "property": "band gap", "method": {"name": "HSE06, without phonons or spin–orbit coupling", "program": "dft", "known_error": "In our tests on 44 magnetic insulators of 3d metals, HSE06 missed the measured gap, mostly an edge of absorption, by 0.7 eV on average, and was usually too wide."}, "notes": ["Whether the gap is direct is judged in the zone of the magnetic cell, which is twice as large as the crystal's primitive cell and folds its bands.", "Excitations within a partly filled d shell can absorb light far below this gap.", "The remaining notes are on the crystal's structure and ground state.", "r²SCAN+U can choose the wrong magnetic order, or give one to a crystal that really has none."], "structure": {"cell": {"a": 7.869, "c": 6.85}, "sites": [["Co", "9b", 0.1313, 0.8687, 0], ["P", "3a", 0, 0, 0.6018], ["O", "3a", 0, 0, 0.8346], ["O", "9b", 0.2097, 0.7903, 0.7883], ["O", "9b", 0.2258, 0.7742, 0.211]], "relaxed_in": "r²SCAN+U (U = 2.3 eV on Co)", "starting_structure": "a calculated one from the Open Quantum Materials Database"}, "values": {"band_gap_eV": 2.92, "gap_type": "direct", "least_direct_gap_eV": 2.92, "sizes_of_the_largest_moments_within_atomic_spheres_μB": {"Co": 2.94, "O": 0.15}}, "ground_state": {"method": "r²SCAN+U", "program": "dft", "energy_above_hull_meV_per_atom": 69, "band_gap_eV": 1.58, "magnetic_order": "antiferromagnetic", "kind_of_order_is_decided_in_this_method": false}, "run_times": {"this_property": ["HSE06 single point with band energies (22 atoms, 32 k-points, bands at 1 k-point, spin-polarised): 45 s on 16 vCPUs (AMD EPYC)."]}}